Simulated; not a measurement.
{"material": "amorphous Ti₀.₆Nb₀.₄O₂.₂ on 4H-SiC", "family": "amorphous insulators on GaN and silicon carbide", "design": {"channel": "4H-SiC", "host": "Ti", "guest": "Nb", "share": 0.4, "nitrogen": 0}, "what": "one periodic stack of amorphous Ti₀.₆Nb₀.₄O₂.₂ and 4H-SiC(0001), with two interfaces", "formula": "Nb12Ti18C120H24O78Si120", "method": "Quenched from the melt with the learned potential PET-MAD, and partly relaxed in r²SCAN with the channel's inner planes held. The barriers use this stack's line-up, HSE06 edges for the channel, and dielectric-dependent PBE0 edges for the vibrating glass. The channel is two mirrored halves, whose backs are capped with hydrogen and face each other across a gap.", "check_against_measurements": {"summary": "Barriers for holes were compared with 18 photoemission values from three groups, mostly of simple oxides on GaN. A change of insulator within one group's values was 0.63 eV off, against 1.03 eV for predicting no change, but among the metal oxides alone it was hardly better than predicting no change. Barriers for electrons failed the same check (1.6 eV off, no better than no change), and oxynitrides, the interface's own dipole and the other properties are unchecked.", "properties": {"barrier for holes": {"bar": "missed, with an error in a change of 0.63 eV, where 0.5 was allowed and predicting no change gives 1.03", "least_change_taken_as_resolved": "0.65 eV"}}, "failed": {"barrier for electrons": "an error in a change of 1.63 eV, against a bar of 0.50 and 1.60 for predicting no change"}}, "known_limit": "Against 12 measured cases on GaN and SiC, ten of this method's conduction edges were within about 0.8 eV, as often high as low. MgO's was about 3 eV too low, and that of an oxide of Al and Ti 1.5 eV too high. So a change in the barrier for electrons between insulators was no better than predicting none.", "caveats": ["By our own rule, a cell is partly crystallised if its cations' strongest Bragg peak is over half a perfect crystal's. Glassy ones have 0.15 to 0.4 of it, and some lie between.", "The hybrid's gaps of these glasses can miss those of real films by about 2 eV either way. Silica's is 9.9 eV against a measured 8.9 (Afanas'ev and Stesmans, 2000), and MgO's barriers on GaN are 2.3 eV for holes and 0.1 for electrons, against a measured 1.2 and 2.8 (Supardan and colleagues, 2019)."], "quench_ps": 14.1, "partly_crystallised": false, "strongest_bragg_peak_of_the_cations": 0.368, "barriers_ev": {"electrons": -0.125, "holes": 1.985}, "r2scan_gap_at_one_k_point_ev": 1.738, "largest_force_left_ev_angstrom": 0.125, "structure_from_learned_potential": {"lattice_angstrom": [[9.228, 5.328, 0.0], [-9.228, 5.328, 0.0], [0.0, 0.0, 45.92]], "sites_fractional": [["Si", 0.0017, 0.499, 0.5962], ["Si", 0.1671, 0.8372, 0.5972], ["Si", 0.0004, 0.9998, 0.598], ["Si", 0.1651, 0.3322, 0.5967], ["Si", 0.3331, 0.6655, 0.5966], ["Si", 0.333, 0.1658, 0.5966], ["Si", 0.501, 0.5018, 0.5964], ["Si", 0.6649, 0.831, 0.5958], ["Si", 0.4997, 0.001, 0.5958], ["Si", 0.664, 0.3305, 0.5972], ["Si", 0.833, 0.6645, 0.5976], ["Si", 0.8372, 0.1661, 0.5976], ["C", 0.1675, 0.6689, 0.5837], ["C", 0.3333, 0.0006, 0.5824], ["C", 0.1664, 0.166, 0.5835], ["C", 0.3324, 0.499, 0.583], ["C", 0.4983, 0.8328, 0.5831], ["C", 0.4993, 0.3335, 0.5833], ["C", 0.6683, 0.666, 0.5827], ["C", 0.8338, 0.9984, 0.5836], ["C", 0.6695, 0.1666, 0.5835], ["C", 0.8327, 0.4977, 0.5841], ["C", 0.9985, 0.8328, 0.5838], ["C", 0.0001, 0.3327, 0.5825], ["Si", 0.167, 0.6673, 0.5422], ["Si", 0.3331, 0.0, 0.5418], ["Si", 0.1665, 0.1664, 0.5422], ["Si", 0.333, 0.4996, 0.542], ["Si", 0.4993, 0.8331, 0.5419], ["Si", 0.4997, 0.3333, 0.5421], ["Si", 0.6673, 0.6666, 0.5419], ["Si", 0.8337, 0.9998, 0.5423], ["Si", 0.6676, 0.1669, 0.5422], ["Si", 0.8329, 0.4994, 0.5424], ["Si", 0.9994, 0.8334, 0.5424], ["Si", 0.9998, 0.333, 0.5419], ["C", 0.1667, 0.5, 0.5284], ["C", 0.3333, 0.8333, 0.5284], ["C", 0.1667, 1.0, 0.5284], ["C", 0.3333, 0.3333, 0.5284], ["C", 0.5, 0.6667, 0.5284], ["C", 0.5, 0.1667, 0.5284], ["C", 0.6667, 0.5, 0.5284], ["C", 0.8333, 0.8333, 0.5284], ["C", 0.6667, 1.0, 0.5284], ["C", 0.8333, 0.3333, 0.5284], ["C", 0.0, 0.6667, 0.5284], ["C", 0.0, 0.1667, 0.5284], ["Si", 0.1667, 0.5, 0.4871], ["Si", 0.3333, 0.8333, 0.4871], ["Si", 0.1667, 1.0, 0.4871], ["Si", 0.3333, 0.3333, 0.4871], ["Si", 0.5, 0.6667, 0.4871], ["Si", 0.5, 0.1667, 0.4871], ["Si", 0.6667, 0.5, 0.4871], ["Si", 0.8333, 0.8333, 0.4871], ["Si", 0.6667, 1.0, 0.4871], ["Si", 0.8333, 0.3333, 0.4871], ["Si", 0.0, 0.6667, 0.4871], ["Si", 0.0, 0.1667, 0.4871], ["C", 0.1667, 0.6667, 0.4734], ["C", 0.3333, 0.0, 0.4734], ["C", 0.1667, 0.1667, 0.4734], ["C", 0.3333, 0.5, 0.4734], ["C", 0.5, 0.8333, 0.4734], ["C", 0.5, 0.3333, 0.4734], ["C", 0.6667, 0.6667, 0.4734], ["C", 0.8333, 0.0, 0.4734], ["C", 0.6667, 0.1667, 0.4734], ["C", 0.8333, 0.5, 0.4734], ["C", 0.0, 0.8333, 0.4734], ["C", 0.0, 0.3333, 0.4734], ["Si", 0.1667, 0.6667, 0.4323], ["Si", 0.3333, 0.0, 0.4323], ["Si", 0.1667, 0.1667, 0.4323], ["Si", 0.3333, 0.5, 0.4323], ["Si", 0.5, 0.8333, 0.4323], ["Si", 0.5, 0.3333, 0.4323], ["Si", 0.6667, 0.6667, 0.4323], ["Si", 0.8333, 0.0, 0.4323], ["Si", 0.6667, 0.1667, 0.4323], ["Si", 0.8333, 0.5, 0.4323], ["Si", 0.0, 0.8333, 0.4323], ["Si", 0.0, 0.3333, 0.4323], ["C", 1.0, 0.5, 0.4187], ["C", 0.1667, 0.8333, 0.4187], ["C", 0.0, 0.0, 0.4187], ["C", 0.1667, 0.3333, 0.4187], ["C", 0.3333, 0.6667, 0.4187], ["C", 0.3333, 0.1667, 0.4187], ["C", 0.5, 0.5, 0.4187], ["C", 0.6667, 0.8333, 0.4187], ["C", 0.5, 1.0, 0.4187], ["C", 0.6667, 0.3333, 0.4187], ["C", 0.8333, 0.6667, 0.4187], ["C", 0.8333, 0.1667, 0.4187], ["Si", 1.0, 0.5, 0.3775], ["Si", 0.1667, 0.8333, 0.3775], ["Si", 0.0, 0.0, 0.3775], ["Si", 0.1667, 0.3333, 0.3775], ["Si", 0.3333, 0.6667, 0.3775], ["Si", 0.3333, 0.1667, 0.3775], ["Si", 0.5, 0.5, 0.3775], ["Si", 0.6667, 0.8333, 0.3775], ["Si", 0.5, 1.0, 0.3775], ["Si", 0.6667, 0.3333, 0.3775], ["Si", 0.8333, 0.6667, 0.3775], ["Si", 0.8333, 0.1667, 0.3775], ["C", 0.1667, 0.6667, 0.3637], ["C", 0.3333, 0.0, 0.3637], ["C", 0.1667, 0.1667, 0.3637], ["C", 0.3333, 0.5, 0.3637], ["C", 0.5, 0.8333, 0.3637], ["C", 0.5, 0.3333, 0.3637], ["C", 0.6667, 0.6667, 0.3637], ["C", 0.8333, 0.0, 0.3637], ["C", 0.6667, 0.1667, 0.3637], ["C", 0.8333, 0.5, 0.3637], ["C", 0.0, 0.8333, 0.3637], ["C", 0.0, 0.3333, 0.3637], ["H", 0.1667, 0.6667, 0.3404], ["H", 0.3333, 0.0, 0.3404], ["H", 0.1667, 0.1667, 0.3404], ["H", 0.3333, 0.5, 0.3404], ["H", 0.5, 0.8333, 0.3404], ["H", 0.5, 0.3333, 0.3404], ["H", 0.6667, 0.6667, 0.3404], ["H", 0.8333, 0.0, 0.3404], ["H", 0.6667, 0.1667, 0.3404], ["H", 0.8333, 0.5, 0.3404], ["H", 0.0, 0.8333, 0.3404], ["H", 0.0, 0.3333, 0.3404], ["Si", 0.9966, 0.4946, 0.9997], ["Si", 0.1603, 0.8268, 0.9993], ["Si", 0.0026, 0.0023, 0.9989], ["Si", 0.1605, 0.3307, 0.9979], ["Si", 0.3318, 0.6683, 0.9989], ["Si", 0.3352, 0.1658, 0.9987], ["Si", 0.5011, 0.5012, 0.9992], ["Si", 0.6685, 0.8349, 0.9994], ["Si", 0.5047, 0.0002, 0.9994], ["Si", 0.6657, 0.3336, 0.0007], ["Si", 0.8314, 0.665, 0.0012], ["Si", 0.8312, 0.1694, 0.0019], ["C", 0.1635, 0.6632, 0.0134], ["C", 0.3321, 0.996, 0.0118], ["C", 0.1689, 0.1683, 0.0124], ["C", 0.331, 0.499, 0.0114], ["C", 0.5002, 0.8321, 0.0134], ["C", 0.4984, 0.3331, 0.0136], ["C", 0.6661, 0.6679, 0.0137], ["C", 0.835, 0.0017, 0.0133], ["C", 0.6644, 0.1674, 0.0147], ["C", 0.8335, 0.4993, 0.0142], ["C", 0.9988, 0.8338, 0.0134], ["C", 0.9994, 0.3326, 0.0145], ["Si", 0.1661, 0.666, 0.0545], ["Si", 0.3331, 0.9992, 0.054], ["Si", 0.1673, 0.1674, 0.0541], ["Si", 0.3326, 0.4996, 0.0538], ["Si", 0.5, 0.8329, 0.0545], ["Si", 0.4994, 0.3331, 0.0546], ["Si", 0.6663, 0.667, 0.0548], ["Si", 0.8338, 0.0001, 0.0546], ["Si", 0.666, 0.1668, 0.0552], ["Si", 0.8336, 0.4997, 0.055], ["Si", 0.0, 0.8337, 0.0547], ["Si", 0.0003, 0.3335, 0.0551], ["C", 0.1667, 0.5, 0.0684], ["C", 0.3333, 0.8333, 0.0684], ["C", 0.1667, 1.0, 0.0684], ["C", 0.3333, 0.3333, 0.0684], ["C", 0.5, 0.6667, 0.0684], ["C", 0.5, 0.1667, 0.0684], ["C", 0.6667, 0.5, 0.0684], ["C", 0.8333, 0.8333, 0.0684], ["C", 0.6667, 1.0, 0.0684], ["C", 0.8333, 0.3333, 0.0684], ["C", 0.0, 0.6667, 0.0684], ["C", 0.0, 0.1667, 0.0684], ["Si", 0.1667, 0.5, 0.1097], ["Si", 0.3333, 0.8333, 0.1097], ["Si", 0.1667, 1.0, 0.1097], ["Si", 0.3333, 0.3333, 0.1097], ["Si", 0.5, 0.6667, 0.1097], ["Si", 0.5, 0.1667, 0.1097], ["Si", 0.6667, 0.5, 0.1097], ["Si", 0.8333, 0.8333, 0.1097], ["Si", 0.6667, 1.0, 0.1097], ["Si", 0.8333, 0.3333, 0.1097], ["Si", 0.0, 0.6667, 0.1097], ["Si", 0.0, 0.1667, 0.1097], ["C", 0.1667, 0.6667, 0.1234], ["C", 0.3333, 0.0, 0.1234], ["C", 0.1667, 0.1667, 0.1234], ["C", 0.3333, 0.5, 0.1234], ["C", 0.5, 0.8333, 0.1234], ["C", 0.5, 0.3333, 0.1234], ["C", 0.6667, 0.6667, 0.1234], ["C", 0.8333, 0.0, 0.1234], ["C", 0.6667, 0.1667, 0.1234], ["C", 0.8333, 0.5, 0.1234], ["C", 0.0, 0.8333, 0.1234], ["C", 0.0, 0.3333, 0.1234], ["Si", 0.1667, 0.6667, 0.1645], ["Si", 0.3333, 0.0, 0.1645], ["Si", 0.1667, 0.1667, 0.1645], ["Si", 0.3333, 0.5, 0.1645], ["Si", 0.5, 0.8333, 0.1645], ["Si", 0.5, 0.3333, 0.1645], ["Si", 0.6667, 0.6667, 0.1645], ["Si", 0.8333, 0.0, 0.1645], ["Si", 0.6667, 0.1667, 0.1645], ["Si", 0.8333, 0.5, 0.1645], ["Si", 0.0, 0.8333, 0.1645], ["Si", 0.0, 0.3333, 0.1645], ["C", 1.0, 0.5, 0.1781], ["C", 0.1667, 0.8333, 0.1781], ["C", 0.0, 0.0, 0.1781], ["C", 0.1667, 0.3333, 0.1781], ["C", 0.3333, 0.6667, 0.1781], ["C", 0.3333, 0.1667, 0.1781], ["C", 0.5, 0.5, 0.1781], ["C", 0.6667, 0.8333, 0.1781], ["C", 0.5, 1.0, 0.1781], ["C", 0.6667, 0.3333, 0.1781], ["C", 0.8333, 0.6667, 0.1781], ["C", 0.8333, 0.1667, 0.1781], ["Si", 1.0, 0.5, 0.2193], ["Si", 0.1667, 0.8333, 0.2193], ["Si", 0.0, 0.0, 0.2193], ["Si", 0.1667, 0.3333, 0.2193], ["Si", 0.3333, 0.6667, 0.2193], ["Si", 0.3333, 0.1667, 0.2193], ["Si", 0.5, 0.5, 0.2193], ["Si", 0.6667, 0.8333, 0.2193], ["Si", 0.5, 1.0, 0.2193], ["Si", 0.6667, 0.3333, 0.2193], ["Si", 0.8333, 0.6667, 0.2193], ["Si", 0.8333, 0.1667, 0.2193], ["C", 0.1667, 0.6667, 0.2331], ["C", 0.3333, 0.0, 0.2331], ["C", 0.1667, 0.1667, 0.2331], ["C", 0.3333, 0.5, 0.2331], ["C", 0.5, 0.8333, 0.2331], ["C", 0.5, 0.3333, 0.2331], ["C", 0.6667, 0.6667, 0.2331], ["C", 0.8333, 0.0, 0.2331], ["C", 0.6667, 0.1667, 0.2331], ["C", 0.8333, 0.5, 0.2331], ["C", 0.0, 0.8333, 0.2331], ["C", 0.0, 0.3333, 0.2331], ["H", 0.1667, 0.6667, 0.2564], ["H", 0.3333, 0.0, 0.2564], ["H", 0.1667, 0.1667, 0.2564], ["H", 0.3333, 0.5, 0.2564], ["H", 0.5, 0.8333, 0.2564], ["H", 0.5, 0.3333, 0.2564], ["H", 0.6667, 0.6667, 0.2564], ["H", 0.8333, 0.0, 0.2564], ["H", 0.6667, 0.1667, 0.2564], ["H", 0.8333, 0.5, 0.2564], ["H", 0.0, 0.8333, 0.2564], ["H", 0.0, 0.3333, 0.2564], ["O", 0.7668, 0.5492, 0.7604], ["O", 0.9098, 0.414, 0.7945], ["Nb", 0.6356, 0.4475, 0.7316], ["Ti", 0.4955, 0.1565, 0.653], ["O", 0.5948, 0.9474, 0.9091], ["Nb", 0.9491, 0.2662, 0.7836], ["O", 0.1269, 0.3201, 0.9627], ["O", 0.7588, 0.1181, 0.7889], ["O", 0.2807, 0.2349, 0.8436], ["O", 0.5307, 0.1399, 0.8923], ["O", 0.2481, 0.591, 0.738], ["Ti", 0.0774, 0.4607, 0.7221], ["O", 0.5176, 0.8231, 0.6805], ["O", 0.8584, 0.1631, 0.6328], ["O", 0.3462, 0.5033, 0.6776], ["O", 0.82, 0.1789, 0.9665], ["O", 0.1523, 0.3309, 0.6323], ["O", 0.1578, 0.1485, 0.6787], ["O", 0.2867, 0.9677, 0.8666], ["Ti", 0.1768, 0.5693, 0.8797], ["O", 0.0517, 0.9448, 0.8335], ["O", 0.5083, 0.3417, 0.9171], ["O", 0.9668, 0.8537, 0.9154], ["O", 0.9705, 0.277, 0.7439], ["O", 0.5966, 0.174, 0.8333], ["Nb", 0.1621, 0.5043, 0.6582], ["O", 0.4431, 0.6928, 0.7721], ["Nb", 0.2356, 0.3604, 0.8213], ["Ti", 0.6565, 0.9963, 0.6937], ["Ti", 0.3003, 0.3207, 0.6971], ["O", 0.3213, 0.9284, 0.7385], ["O", 0.8996, 0.6514, 0.8105], ["O", 0.8327, 0.6541, 0.6333], ["Nb", 0.4628, 0.0897, 0.7183], ["O", 0.0182, 0.0092, 0.9636], ["O", 0.0047, 0.0574, 0.8779], ["O", 0.8111, 0.7414, 0.8623], ["Ti", 0.8372, 0.6671, 0.673], ["Ti", 0.1917, 0.0645, 0.8633], ["O", 0.2343, 0.4916, 0.8492], ["O", 0.3306, 0.0206, 0.6817], ["O", 0.3448, 0.1614, 0.9631], ["Ti", 0.0281, 0.0396, 0.9238], ["O", 0.6862, 0.6974, 0.6803], ["Nb", 0.3344, 0.7887, 0.7656], ["Nb", 0.8863, 0.933, 0.8487], ["O", 0.559, 0.2467, 0.7444], ["O", 0.0642, 0.6272, 0.8591], ["Ti", 0.3886, 0.1504, 0.9252], ["O", 0.1248, 0.5921, 0.6875], ["Ti", 0.9507, 0.6961, 0.9333], ["O", 0.1662, 0.857, 0.6324], ["O", 0.7592, 0.5101, 0.698], ["O", 0.8431, 0.0417, 0.6856], ["Ti", 0.3481, 0.4992, 0.7618], ["Ti", 0.1575, 0.9747, 0.6617], ["Nb", 0.6136, 0.0246, 0.8207], ["O", 0.3319, 0.652, 0.6329], ["Ti", 0.9447, 0.5755, 0.7759], ["O", 0.4541, 0.9302, 0.793], ["Nb", 0.5254, 0.6705, 0.6596], ["O", 0.3294, 0.725, 0.8971], ["O", 0.1511, 0.7075, 0.7804], ["O", 0.1718, 0.4282, 0.7856], ["O", 0.6776, 0.8518, 0.9637], ["O", 0.1104, 0.4176, 0.9054], ["O", 0.0076, 0.8274, 0.6816], ["O", 0.9861, 0.4725, 0.9638], ["O", 0.7896, 0.1478, 0.8585], ["O", 0.3363, 0.1554, 0.6326], ["O", 0.4524, 0.2818, 0.6983], ["Nb", 0.9771, 0.3244, 0.9363], ["O", 0.6659, 0.3436, 0.9651], ["O", 0.4971, 0.0158, 0.6314], ["O", 0.7627, 0.4339, 0.8567], ["O", 0.2442, 0.3363, 0.7319], ["O", 0.0853, 0.6536, 0.9164], ["O", 0.7412, 0.9272, 0.8253], ["O", 0.5327, 0.0055, 0.9644], ["O", 0.1364, 0.7992, 0.9636], ["O", 0.2228, 0.124, 0.9074], ["O", 0.6448, 0.8149, 0.6309], ["O", 0.9032, 0.1138, 0.9243], ["O", 0.0225, 0.5028, 0.6317], ["Ti", 0.6426, 0.469, 0.9416], ["Ti", 0.9857, 0.1539, 0.6606], ["O", 0.0562, 0.3321, 0.6835], ["O", 0.6391, 0.3111, 0.6327], ["O", 0.3373, 0.9467, 0.923], ["O", 0.5116, 0.5164, 0.736], ["Ti", 0.6823, 0.001, 0.9426], ["Nb", 0.7136, 0.2491, 0.8745], ["Nb", 0.8923, 0.6248, 0.8493], ["O", 0.9724, 0.5271, 0.7382], ["O", 0.6079, 0.1391, 0.6843], ["O", 0.5216, 0.5094, 0.964], ["O", 0.7937, 0.5637, 0.9143], ["Ti", 0.2569, 0.7631, 0.9361], ["O", 0.3945, 0.4271, 0.7956], ["O", 0.497, 0.8931, 0.8514], ["O", 0.8238, 0.3099, 0.9106], ["Ti", 0.4311, 0.9293, 0.8844], ["O", 0.0126, 0.0118, 0.634], ["O", 0.5078, 0.5219, 0.6316], ["O", 0.5831, 0.0007, 0.7285], ["O", 0.0391, 0.1994, 0.813], ["O", 0.8234, 0.6516, 0.9657], ["O", 0.3229, 0.6828, 0.9635]]}, "structure_after_r2scan": {"lattice_angstrom": [[9.228, 5.328, 0.0], [-9.228, 5.328, 0.0], [0.0, 0.0, 45.92]], "sites_fractional": [["Si", 0.001, 0.5002, 0.5962], ["Si", 0.1664, 0.8383, 0.5974], ["Si", 0.9995, 0.0009, 0.598], ["Si", 0.1648, 0.3336, 0.5968], ["Si", 0.3324, 0.6663, 0.5962], ["Si", 0.3325, 0.1669, 0.5965], ["Si", 0.5007, 0.5031, 0.5964], ["Si", 0.6652, 0.8323, 0.5955], ["Si", 0.4993, 0.0004, 0.5952], ["Si", 0.663, 0.3306, 0.5972], ["Si", 0.8321, 0.6652, 0.5978], ["Si", 0.8364, 0.1671, 0.5974], ["C", 0.1669, 0.67, 0.5838], ["C", 0.333, 0.0011, 0.5824], ["C", 0.1657, 0.1668, 0.5837], ["C", 0.3322, 0.4998, 0.583], ["C", 0.4982, 0.833, 0.5828], ["C", 0.4989, 0.3347, 0.5834], ["C", 0.6683, 0.667, 0.5827], ["C", 0.8335, 0.9996, 0.5836], ["C", 0.6688, 0.167, 0.5835], ["C", 0.832, 0.4983, 0.5844], ["C", 0.9978, 0.8334, 0.584], ["C", 0.9996, 0.3339, 0.5826], ["Si", 0.1669, 0.6676, 0.5422], ["Si", 0.3329, 1.0, 0.5417], ["Si", 0.1665, 0.1666, 0.5422], ["Si", 0.3329, 0.4996, 0.542], ["Si", 0.4992, 0.8331, 0.5417], ["Si", 0.4996, 0.3336, 0.5421], ["Si", 0.6674, 0.6667, 0.5419], ["Si", 0.8337, 0.9999, 0.5422], ["Si", 0.6676, 0.167, 0.5421], ["Si", 0.8328, 0.4994, 0.5424], ["Si", 0.9992, 0.8334, 0.5425], ["Si", 0.9997, 0.3332, 0.5419], ["C", 0.1667, 0.5, 0.5284], ["C", 0.3333, 0.8333, 0.5284], ["C", 0.1667, 1.0, 0.5284], ["C", 0.3333, 0.3333, 0.5284], ["C", 0.5, 0.6667, 0.5284], ["C", 0.5, 0.1667, 0.5284], ["C", 0.6667, 0.5, 0.5284], ["C", 0.8333, 0.8333, 0.5284], ["C", 0.6667, 1.0, 0.5284], ["C", 0.8333, 0.3333, 0.5284], ["C", 0.0, 0.6667, 0.5284], ["C", 0.0, 0.1667, 0.5284], ["Si", 0.1667, 0.5, 0.4871], ["Si", 0.3333, 0.8333, 0.4871], ["Si", 0.1667, 1.0, 0.4871], ["Si", 0.3333, 0.3333, 0.4871], ["Si", 0.5, 0.6667, 0.4871], ["Si", 0.5, 0.1667, 0.4871], ["Si", 0.6667, 0.5, 0.4871], ["Si", 0.8333, 0.8333, 0.4871], ["Si", 0.6667, 1.0, 0.4871], ["Si", 0.8333, 0.3333, 0.4871], ["Si", 0.0, 0.6667, 0.4871], ["Si", 0.0, 0.1667, 0.4871], ["C", 0.1667, 0.6667, 0.4734], ["C", 0.3333, 0.0, 0.4734], ["C", 0.1667, 0.1667, 0.4734], ["C", 0.3333, 0.5, 0.4734], ["C", 0.5, 0.8333, 0.4734], ["C", 0.5, 0.3333, 0.4734], ["C", 0.6667, 0.6667, 0.4734], ["C", 0.8333, 0.0, 0.4734], ["C", 0.6667, 0.1667, 0.4734], ["C", 0.8333, 0.5, 0.4734], ["C", 0.0, 0.8333, 0.4734], ["C", 0.0, 0.3333, 0.4734], ["Si", 0.1667, 0.6667, 0.4323], ["Si", 0.3333, 0.0, 0.4323], ["Si", 0.1667, 0.1667, 0.4323], ["Si", 0.3333, 0.5, 0.4323], ["Si", 0.5, 0.8333, 0.4323], ["Si", 0.5, 0.3333, 0.4323], ["Si", 0.6667, 0.6667, 0.4323], ["Si", 0.8333, 0.0, 0.4323], ["Si", 0.6667, 0.1667, 0.4323], ["Si", 0.8333, 0.5, 0.4323], ["Si", 0.0, 0.8333, 0.4323], ["Si", 0.0, 0.3333, 0.4323], ["C", 1.0, 0.5, 0.4187], ["C", 0.1667, 0.8333, 0.4187], ["C", 0.0, 0.0, 0.4187], ["C", 0.1667, 0.3333, 0.4187], ["C", 0.3333, 0.6667, 0.4187], ["C", 0.3333, 0.1667, 0.4187], ["C", 0.5, 0.5, 0.4187], ["C", 0.6667, 0.8333, 0.4187], ["C", 0.5, 1.0, 0.4187], ["C", 0.6667, 0.3333, 0.4187], ["C", 0.8333, 0.6667, 0.4187], ["C", 0.8333, 0.1667, 0.4187], ["Si", 1.0, 0.5, 0.3775], ["Si", 0.1667, 0.8333, 0.3775], ["Si", 0.0, 0.0, 0.3775], ["Si", 0.1667, 0.3333, 0.3775], ["Si", 0.3333, 0.6667, 0.3775], ["Si", 0.3333, 0.1667, 0.3775], ["Si", 0.5, 0.5, 0.3775], ["Si", 0.6667, 0.8333, 0.3775], ["Si", 0.5, 1.0, 0.3775], ["Si", 0.6667, 0.3333, 0.3775], ["Si", 0.8333, 0.6667, 0.3775], ["Si", 0.8333, 0.1667, 0.3775], ["C", 0.1667, 0.6667, 0.3637], ["C", 0.3333, 0.0, 0.3637], ["C", 0.1667, 0.1667, 0.3637], ["C", 0.3333, 0.5, 0.3637], ["C", 0.5, 0.8333, 0.3637], ["C", 0.5, 0.3333, 0.3637], ["C", 0.6667, 0.6667, 0.3637], ["C", 0.8333, 0.0, 0.3637], ["C", 0.6667, 0.1667, 0.3637], ["C", 0.8333, 0.5, 0.3637], ["C", 0.0, 0.8333, 0.3637], ["C", 0.0, 0.3333, 0.3637], ["H", 0.1667, 0.6667, 0.3404], ["H", 0.3333, 0.0, 0.3404], ["H", 0.1667, 0.1667, 0.3404], ["H", 0.3333, 0.5, 0.3404], ["H", 0.5, 0.8333, 0.3404], ["H", 0.5, 0.3333, 0.3404], ["H", 0.6667, 0.6667, 0.3404], ["H", 0.8333, 0.0, 0.3404], ["H", 0.6667, 0.1667, 0.3404], ["H", 0.8333, 0.5, 0.3404], ["H", 0.0, 0.8333, 0.3404], ["H", 0.0, 0.3333, 0.3404], ["Si", 0.9971, 0.4941, 0.9999], ["Si", 0.1644, 0.8291, 0.9997], ["Si", 0.0029, 0.0009, 0.9997], ["Si", 0.1617, 0.3298, 0.9988], ["Si", 0.3337, 0.6685, 0.999], ["Si", 0.3347, 0.1662, 0.0002], ["Si", 0.5036, 0.5005, 0.9987], ["Si", 0.6688, 0.8352, 0.9992], ["Si", 0.5036, 0.9991, 0.9999], ["Si", 0.6664, 0.333, 0.0011], ["Si", 0.8332, 0.6644, 0.0012], ["Si", 0.8312, 0.1683, 0.0021], ["C", 0.1649, 0.6632, 0.0132], ["C", 0.3334, 0.9972, 0.0125], ["C", 0.1685, 0.1676, 0.0132], ["C", 0.3331, 0.499, 0.011], ["C", 0.5009, 0.8319, 0.0136], ["C", 0.4997, 0.3334, 0.0138], ["C", 0.6675, 0.668, 0.0132], ["C", 0.8353, 0.0011, 0.0134], ["C", 0.6643, 0.1663, 0.0147], ["C", 0.834, 0.4986, 0.0143], ["C", 0.0002, 0.8326, 0.0134], ["C", 0.9998, 0.3321, 0.0146], ["Si", 0.1661, 0.6658, 0.0545], ["Si", 0.3334, 0.9992, 0.0543], ["Si", 0.1669, 0.1672, 0.0545], ["Si", 0.3333, 0.4997, 0.0538], ["Si", 0.5002, 0.8329, 0.0546], ["Si", 0.4998, 0.3334, 0.0548], ["Si", 0.6665, 0.6671, 0.0545], ["Si", 0.8338, 0.9999, 0.0546], ["Si", 0.6657, 0.1665, 0.0553], ["Si", 0.8337, 0.4996, 0.055], ["Si", 0.0001, 0.8332, 0.0547], ["Si", 0.0002, 0.3333, 0.0551], ["C", 0.1667, 0.5, 0.0684], ["C", 0.3333, 0.8333, 0.0684], ["C", 0.1667, 1.0, 0.0684], ["C", 0.3333, 0.3333, 0.0684], ["C", 0.5, 0.6667, 0.0684], ["C", 0.5, 0.1667, 0.0684], ["C", 0.6667, 0.5, 0.0684], ["C", 0.8333, 0.8333, 0.0684], ["C", 0.6667, 1.0, 0.0684], ["C", 0.8333, 0.3333, 0.0684], ["C", 0.0, 0.6667, 0.0684], ["C", 0.0, 0.1667, 0.0684], ["Si", 0.1667, 0.5, 0.1097], ["Si", 0.3333, 0.8333, 0.1097], ["Si", 0.1667, 1.0, 0.1097], ["Si", 0.3333, 0.3333, 0.1097], ["Si", 0.5, 0.6667, 0.1097], ["Si", 0.5, 0.1667, 0.1097], ["Si", 0.6667, 0.5, 0.1097], ["Si", 0.8333, 0.8333, 0.1097], ["Si", 0.6667, 1.0, 0.1097], ["Si", 0.8333, 0.3333, 0.1097], ["Si", 0.0, 0.6667, 0.1097], ["Si", 0.0, 0.1667, 0.1097], ["C", 0.1667, 0.6667, 0.1234], ["C", 0.3333, 0.0, 0.1234], ["C", 0.1667, 0.1667, 0.1234], ["C", 0.3333, 0.5, 0.1234], ["C", 0.5, 0.8333, 0.1234], ["C", 0.5, 0.3333, 0.1234], ["C", 0.6667, 0.6667, 0.1234], ["C", 0.8333, 0.0, 0.1234], ["C", 0.6667, 0.1667, 0.1234], ["C", 0.8333, 0.5, 0.1234], ["C", 0.0, 0.8333, 0.1234], ["C", 0.0, 0.3333, 0.1234], ["Si", 0.1667, 0.6667, 0.1645], ["Si", 0.3333, 0.0, 0.1645], ["Si", 0.1667, 0.1667, 0.1645], ["Si", 0.3333, 0.5, 0.1645], ["Si", 0.5, 0.8333, 0.1645], ["Si", 0.5, 0.3333, 0.1645], ["Si", 0.6667, 0.6667, 0.1645], ["Si", 0.8333, 0.0, 0.1645], ["Si", 0.6667, 0.1667, 0.1645], ["Si", 0.8333, 0.5, 0.1645], ["Si", 0.0, 0.8333, 0.1645], ["Si", 0.0, 0.3333, 0.1645], ["C", 1.0, 0.5, 0.1781], ["C", 0.1667, 0.8333, 0.1781], ["C", 0.0, 0.0, 0.1781], ["C", 0.1667, 0.3333, 0.1781], ["C", 0.3333, 0.6667, 0.1781], ["C", 0.3333, 0.1667, 0.1781], ["C", 0.5, 0.5, 0.1781], ["C", 0.6667, 0.8333, 0.1781], ["C", 0.5, 1.0, 0.1781], ["C", 0.6667, 0.3333, 0.1781], ["C", 0.8333, 0.6667, 0.1781], ["C", 0.8333, 0.1667, 0.1781], ["Si", 1.0, 0.5, 0.2193], ["Si", 0.1667, 0.8333, 0.2193], ["Si", 0.0, 0.0, 0.2193], ["Si", 0.1667, 0.3333, 0.2193], ["Si", 0.3333, 0.6667, 0.2193], ["Si", 0.3333, 0.1667, 0.2193], ["Si", 0.5, 0.5, 0.2193], ["Si", 0.6667, 0.8333, 0.2193], ["Si", 0.5, 1.0, 0.2193], ["Si", 0.6667, 0.3333, 0.2193], ["Si", 0.8333, 0.6667, 0.2193], ["Si", 0.8333, 0.1667, 0.2193], ["C", 0.1667, 0.6667, 0.2331], ["C", 0.3333, 0.0, 0.2331], ["C", 0.1667, 0.1667, 0.2331], ["C", 0.3333, 0.5, 0.2331], ["C", 0.5, 0.8333, 0.2331], ["C", 0.5, 0.3333, 0.2331], ["C", 0.6667, 0.6667, 0.2331], ["C", 0.8333, 0.0, 0.2331], ["C", 0.6667, 0.1667, 0.2331], ["C", 0.8333, 0.5, 0.2331], ["C", 0.0, 0.8333, 0.2331], ["C", 0.0, 0.3333, 0.2331], ["H", 0.1667, 0.6667, 0.2564], ["H", 0.3333, 0.0, 0.2564], ["H", 0.1667, 0.1667, 0.2564], ["H", 0.3333, 0.5, 0.2564], ["H", 0.5, 0.8333, 0.2564], ["H", 0.5, 0.3333, 0.2564], ["H", 0.6667, 0.6667, 0.2564], ["H", 0.8333, 0.0, 0.2564], ["H", 0.6667, 0.1667, 0.2564], ["H", 0.8333, 0.5, 0.2564], ["H", 0.0, 0.8333, 0.2564], ["H", 0.0, 0.3333, 0.2564], ["O", 0.7714, 0.5526, 0.7608], ["O", 0.8874, 0.3975, 0.7923], ["Nb", 0.6285, 0.4563, 0.7331], ["Ti", 0.4931, 0.1504, 0.6516], ["O", 0.6015, 0.9653, 0.9087], ["Nb", 0.9317, 0.2556, 0.7803], ["O", 0.1294, 0.3183, 0.9634], ["O", 0.758, 0.0857, 0.7804], ["O", 0.2573, 0.2521, 0.8451], ["O", 0.5475, 0.1425, 0.8807], ["O", 0.2749, 0.6388, 0.7384], ["Ti", 0.1001, 0.4732, 0.7243], ["O", 0.5127, 0.8288, 0.6792], ["O", 0.856, 0.1658, 0.6328], ["O", 0.3484, 0.5104, 0.677], ["O", 0.8179, 0.179, 0.9667], ["O", 0.1532, 0.3349, 0.6325], ["O", 0.1447, 0.1454, 0.6796], ["O", 0.2734, 0.9768, 0.8652], ["Ti", 0.1753, 0.5858, 0.8832], ["O", 0.0331, 0.9709, 0.8318], ["O", 0.5226, 0.3332, 0.9161], ["O", 0.9855, 0.8479, 0.9175], ["O", 0.968, 0.282, 0.7409], ["O", 0.6748, 0.1707, 0.8287], ["Nb", 0.1614, 0.506, 0.6573], ["O", 0.4343, 0.723, 0.78], ["Nb", 0.2203, 0.3796, 0.8215], ["Ti", 0.6394, 0.9982, 0.6948], ["Ti", 0.2791, 0.3288, 0.6971], ["O", 0.2958, 0.9567, 0.7397], ["O", 0.897, 0.6317, 0.8158], ["O", 0.8291, 0.6552, 0.6337], ["Nb", 0.4456, 0.1012, 0.719], ["O", 0.0201, 0.0056, 0.9645], ["O", 0.0011, 0.0316, 0.8814], ["O", 0.803, 0.7398, 0.8625], ["Ti", 0.8321, 0.6696, 0.6733], ["Ti", 0.1744, 0.0734, 0.862], ["O", 0.2105, 0.5041, 0.8493], ["O", 0.3284, 0.0361, 0.6814], ["O", 0.3409, 0.1658, 0.9645], ["Ti", 0.0319, 0.0345, 0.9248], ["O", 0.6824, 0.7026, 0.681], ["Nb", 0.3198, 0.8081, 0.7636], ["Nb", 0.8612, 0.9317, 0.8496], ["O", 0.5639, 0.2583, 0.7445], ["O", 0.0646, 0.6561, 0.865], ["Ti", 0.3812, 0.1562, 0.9272], ["O", 0.131, 0.5893, 0.6889], ["Ti", 0.9624, 0.6895, 0.9344], ["O", 0.1647, 0.86, 0.6327], ["O", 0.7509, 0.5154, 0.6994], ["O", 0.8297, 0.0496, 0.6868], ["Ti", 0.3596, 0.5383, 0.7659], ["Ti", 0.1501, 0.9784, 0.661], ["Nb", 0.6056, 0.9951, 0.8128], ["O", 0.3311, 0.6553, 0.6327], ["Ti", 0.9396, 0.5741, 0.778], ["O", 0.4481, 0.9649, 0.7886], ["Nb", 0.5259, 0.6761, 0.6586], ["O", 0.3408, 0.7418, 0.8964], ["O", 0.1459, 0.728, 0.7817], ["O", 0.1683, 0.4432, 0.783], ["O", 0.6759, 0.8532, 0.9634], ["O", 0.1157, 0.4255, 0.9069], ["O", 0.0028, 0.8298, 0.6817], ["O", 0.9862, 0.4722, 0.9638], ["O", 0.814, 0.0925, 0.8644], ["O", 0.3348, 0.1567, 0.6326], ["O", 0.43, 0.2966, 0.7044], ["Nb", 0.9846, 0.3229, 0.9373], ["O", 0.6682, 0.342, 0.9654], ["O", 0.4957, 0.0101, 0.6312], ["O", 0.7926, 0.4099, 0.8599], ["O", 0.2406, 0.3863, 0.7304], ["O", 0.11, 0.6585, 0.9196], ["O", 0.7199, 0.8989, 0.8216], ["O", 0.522, 0.9975, 0.9642], ["O", 0.1556, 0.812, 0.9637], ["O", 0.2229, 0.1408, 0.9089], ["O", 0.6474, 0.8197, 0.6307], ["O", 0.9122, 0.1134, 0.9259], ["O", 0.0204, 0.5056, 0.632], ["Ti", 0.6508, 0.4663, 0.9412], ["Ti", 0.976, 0.1531, 0.6614], ["O", 0.0628, 0.3331, 0.6833], ["O", 0.6369, 0.3087, 0.6327], ["O", 0.3518, 0.9701, 0.9201], ["O", 0.5181, 0.5372, 0.7424], ["Ti", 0.6816, 0.0049, 0.9427], ["Nb", 0.7409, 0.2133, 0.8735], ["Nb", 0.8784, 0.608, 0.8548], ["O", 0.996, 0.5398, 0.7413], ["O", 0.5991, 0.1464, 0.6854], ["O", 0.5276, 0.5039, 0.9634], ["O", 0.8078, 0.5607, 0.9135], ["Ti", 0.2849, 0.7859, 0.937], ["O", 0.3929, 0.4573, 0.7996], ["O", 0.4811, 0.8979, 0.8464], ["O", 0.8234, 0.2888, 0.9111], ["Ti", 0.4193, 0.9417, 0.8792], ["O", 0.0093, 0.0129, 0.6343], ["O", 0.5078, 0.525, 0.6317], ["O", 0.5418, 0.9851, 0.7284], ["O", 0.0296, 0.2173, 0.8119], ["O", 0.83, 0.6495, 0.9655], ["O", 0.3303, 0.6863, 0.9634]]}, "definitions": "The barrier for holes is the channel's valence edge less the insulator's, and that for electrons is the insulator's conduction edge less the channel's. By our own rule, the glass's valence edge passes over one filled level for every 20 anions, which in oxides usually puts it 0.2 to 0.7 eV under the highest, and with nitrogen can put it further. Its conduction edge passes over up to as many empty levels that are spread over fewer than ten atoms.", "run_times": ["r²SCAN and HSE06 on the channel's crystal (8 atoms): 8 s on 16 vCPUs (Intel Xeon).", "melt, quench and vibrations of the glass with PET-MAD, 6 runs (96 atoms): 1,550 to 1,651 s each on 4 vCPUs (AMD EPYC).", "r²SCAN relaxation of the glass in the DFT code, 6 runs (96 atoms): 234 to 542 s each on 16 vCPUs (AMD EPYC).", "levels of the glass in the DFT code, once with HSE06 and twice with dielectric-dependent PBE0, 6 runs (96 atoms): 279 to 1,022 s each on 16 vCPUs (AMD EPYC, Intel Xeon).", "melt and quench of the insulator on the channel with PET-MAD, 10 runs (276 atoms): 1,375 to 1,771 s each on 16 vCPUs (AMD EPYC).", "r²SCAN relaxation of the stack in the DFT code, 10 runs (372 atoms): 291 to 764 s each on 16 vCPUs (Intel Xeon)."]}